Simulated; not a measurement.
{"formula": "AgBi3O6", "space_group": "P2_1/c", "property": "electric field gradients and quadrupole couplings", "method": {"name": "r²SCAN", "program": "dft", "known_error": "In our tests on 74 crystals, 83 quadrupole couplings of various elements lay typically 10% from the measured ones, and within 25% four times in five, though small ones can be far off."}, "notes": ["The gradients are for atoms at rest. Vzz is the tensor's principal value of largest size. A coupling is the size of eQVzz/h, for the isotope's tabulated quadrupole moment Q (Stone, IAEA, INDC(NDS)-0833, 2021, and for Bi arXiv:2503.19488). A site's number counts its element's sites in the structure's order. The gradients are calculated with harder PAW data than usual, which can change the gradients at elements other than Bi by about a tenth.", "Spin–orbit coupling is left out, which can move the gradients at and beside Bi. In our tests it moved some heavy elements' by next to nothing, and Bi's in Bi₂Se₃ by over half.", "The remaining notes are on the crystal's structure and ground state.", "r²SCAN puts Cu's and Ag's filled d levels too high, so such a compound's gap is typically 0.8 to 1.5 eV too narrow, and can close."], "caution": "Some of these results are doubtful; see the notes after them.", "values": {"sites": {"Ag": {"Vzz_1e21_V_per_m2": -8.19, "asymmetry": 0.93}, "Bi1": {"Vzz_1e21_V_per_m2": 9.57, "asymmetry": 0.3, "Vzz_axis": "at 79° to its shortest bond (to O)", "isotope": "209Bi", "quadrupole_coupling_size_MHz": 97.6, "highest_NQR_line_MHz": 16.2}, "Bi2": {"Vzz_1e21_V_per_m2": -21.9, "asymmetry": 0.97, "Vzz_axis": "at 36° to its shortest bond (to O)", "isotope": "209Bi", "quadrupole_coupling_size_MHz": 223, "highest_NQR_line_MHz": 34.2}, "O1": {"Vzz_1e21_V_per_m2": 8.11, "asymmetry": 0.73, "isotope": "17O", "quadrupole_coupling_size_MHz": 5.02, "highest_NQR_line_MHz": 1.39}, "O2": {"Vzz_1e21_V_per_m2": 10.4, "asymmetry": 0.37, "isotope": "17O", "quadrupole_coupling_size_MHz": 6.43, "highest_NQR_line_MHz": 1.88}, "O3": {"Vzz_1e21_V_per_m2": -7.67, "asymmetry": 0.67, "isotope": "17O", "quadrupole_coupling_size_MHz": 4.75, "highest_NQR_line_MHz": 1.33}}}, "structure": {"cell": {"a": 5.797, "b": 6.406, "c": 9.644, "beta": 124.09}, "sites": [["Ag", "2a", 0, 0, 0], ["Bi", "2d", 0.5, 0, 0.5], ["Bi", "4e", 0.2383, 0.0408, 0.7496], ["O", "4e", 0.1276, 0.1438, 0.4477], ["O", "4e", 0.3039, 0.7054, 0.4279], ["O", "4e", 0.4165, 0.0681, 0.259]], "relaxed_in": "r²SCAN", "starting_structure": "a calculated one from the Alexandria database"}, "ground_state": {"method": "r²SCAN", "program": "dft", "energy_above_hull_meV_per_atom": 38, "magnetic_order": "none"}, "notes_on_the_results": {"notes": ["By Löwdin's projections, Bi1's p orbital along the axis of Vzz holds 0.57 electrons, and the two across it 0.57 each on average; Bi2's p orbital along the axis of Vzz holds 0.60 electrons, and the two across it 0.53 each on average. These counts move charge from anions to cations, so they compare only between sites with like neighbours, and to about 0.03 electron. In our tests an imbalance of under 0.2 electron followed the gradient poorly.", "Where the asymmetry is near 1, Vzz's sign and axis say little."]}, "run_times": {"this_property": ["r²SCAN single point with electric field gradients (20 atoms, 120 k-points, 800 eV cutoff): 25 s on 16 vCPUs (AMD EPYC).", "r²SCAN single point (20 atoms, 120 k-points): 15 s on 16 vCPUs (AMD EPYC).", "Together these used 11 vCPU-minutes."]}}